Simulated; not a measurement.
{"formula": "Zn2NiF6", "space_group": "C2/m", "property": "refractive index and optical absorption", "method": {"name": "r²SCAN+U by independent particles, moved to HSE06's gap, without excitons, local fields, phonons or spin–orbit coupling", "program": "dft", "known_error": "We have no test on magnets, and in our tests on 54 other crystals with direct gaps over 1.2 eV, it missed the refractive index measured below the gap by 3% on average."}, "notes": ["In a magnet one shift for all transitions is crude, and those within an ion's own shell, which colour many such crystals, are missing.", "The onsets share the error of HSE06's gap. In our tests on 44 magnetic insulators of 3d metals, HSE06 missed the measured gap, mostly an edge of absorption, by 0.7 eV on average, and was usually too wide.", "The remaining notes are on the crystal's structure and ground state.", "In our tests on five chlorides and bromides, the gap in r²SCAN with a U was up to 1.5 eV too narrow. We have tested no fluoride, whose gap may be several eV too narrow.", "r²SCAN+U can choose the wrong magnetic order, or give one to a crystal that really has none."], "structure": {"cell": {"a": 10.172, "b": 3.637, "c": 6.538, "beta": 116.48}, "sites": [["Zn", "4i", 0.1759, 0, 0.6377], ["Ni", "2a", 0, 0, 0], ["F", "4i", 0.0062, 0, 0.7067], ["F", "4i", 0.297, 0, 0.4146], ["F", "4i", 0.3652, 0, 0.9208]], "relaxed_in": "r²SCAN+U (U = 2.4 eV on Ni)", "starting_structure": "a calculated one from the Alexandria database"}, "values": {"refractive_index_at_long_wavelengths": 1.51, "electronic_permittivity": 2.27, "refractive_index_at_589_nm": 1.52, "refractive_index_at_589_nm_by_polarisation": {"perpendicular to the ab plane": 1.51, "along a": 1.51, "along b": 1.53}, "birefringence_at_long_wavelengths": 0.022, "birefringence_at_589_nm": 0.024, "abbe_number": 72, "onset_of_direct_absorption_at_1_per_μm_eV": 6.36, "onset_above_band_gap_eV": 0.43, "onset_of_direct_absorption_at_10_per_μm_eV": 7.23, "direct_absorption_at_589_nm_per_μm": 0, "efficiency_of_an_ideal_solar_cell_0.5_μm_thick_by_direct_absorption_percent": 0.0}, "ground_state": {"method": "r²SCAN+U", "program": "dft", "energy_above_hull_meV_per_atom": 105, "magnetic_order": "antiferromagnetic"}, "notes_on_the_results": {"notes": ["Every transition is moved up by 1.58 eV, which makes the least direct gap 5.95 eV, as in HSE06. That is also its band gap, to within 0.02 eV.", "The transition across r²SCAN+U's least direct gap is forbidden or nearly so: its Kane energy 2|p|²/m is under 0.01 eV. No transition at that point up to 3.0 eV higher has a mean Kane energy of 1 eV.", "Direct absorption that is under 1 per μm, but can still matter in a thick piece, begins at the least direct gap of 5.95 eV.", "Some polarisation reaches 1 per μm at 5.96 eV, and at 6.42 eV all of them do, a spread of 0.46 eV. The first polarisation lies along b and the last at 47° from a, 88° apart. In between, the strongest absorption falls back to 0.91 per μm, at 6.14 eV.", "Up to 13 eV, the mean ε₂, smoothed by 0.1 eV, has peaks of 0.91 at 7.5 eV and 1.0 at 8.4 eV."]}, "run_times": {"this_property": ["HSE06 single point with band energies (18 atoms, 36 k-points, bands at 10 k-points, spin-polarised): 43 s on 16 vCPUs (AMD EPYC).", "r²SCAN+U single point with independent-particle optics (18 atoms, 200 k-points, 144 bands, k·p interpolation between the k-points, spin-polarised): 75 s on 16 vCPUs (AMD EPYC).", "r²SCAN+U single point with independent-particle optics (18 atoms, 200 k-points, 1 k-point for the optics, 40 empty bands, spin-polarised): 49 s on 16 vCPUs (AMD EPYC).", "Together these used 45 vCPU-minutes."]}}